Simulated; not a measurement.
{"material": "ScRh3", "structure_type": "space group Pm-3m", "space_group": "Pm-3m (221)", "method": "Plane-wave PAW DFT, on a perfect, fully ordered crystal. r²SCAN, PBEsol and RPBE each relaxed it at 0 K within its space group, and searched its primitive cell for a lower electronic or magnetic state. Each keeps its own lattice. The main method is r²SCAN, whose lattice and moments any further method takes, with no such search. Spin–orbit coupling is left out unless it's named. The linearised Boltzmann equation was solved with harmonic phonons and their couplings from density-functional perturbation theory. It leaves out thermal expansion, anharmonicity, defects, and scattering by other electrons or by spins. A mean resistivity is that of the mean conductivity. A mean free path is the Fermi surface's ρλ over the resistivity, unless it's weighted by the current.", "lab_check": "This method missed its lab check. At room temperature the main method differed from the measured phonon-limited resistivities of 10 compounds by a factor of 1.6 on average (7 too low). Studies of one compound can differ by 70%. It differed from 16 less certain values, most of which include defects' resistance, by a factor of 1.9 on average (15 too low).", "conventional_cell_by_method": {"r²SCAN": {"a_A": 3.8966}, "PBEsol": {"a_A": 3.8716}, "RPBE": {"a_A": 3.956}}, "primitive_cell_in_r²SCAN": {"vectors_A": [[3.8966, 0.0, 0.0], [0.0, 3.8966, 0.0], [0.0, 0.0, 3.8966]], "fractional_sites": [["Sc", 0.0, 0.0, 0.0], ["Rh", 0.0, 0.5, 0.5], ["Rh", 0.5, 0.0, 0.5], ["Rh", 0.5, 0.5, 0.0]]}, "by_method": {"r²SCAN": {"resistivity_uohm_cm": {"295 K": 14.1, "373 K": 17.8, "673 K": 31.5}, "at_295_K": {"mean_free_path_nm": 5.3, "current_weighted_mean_free_path_nm": 6.69}, "on_the_0_K_Fermi_surface": {"electron_phonon_coupling": 0.447, "transport_coupling": 0.497, "log_mean_phonon_meV": 17.5, "squared_plasma_energy_eV2": 35.8}}, "PBEsol": {"resistivity_uohm_cm": {"295 K": 13.8, "373 K": 17.8, "673 K": 32.6}, "at_295_K": {"mean_free_path_nm": 5.13, "current_weighted_mean_free_path_nm": 6.38}, "on_the_0_K_Fermi_surface": {"electron_phonon_coupling": 0.425, "transport_coupling": 0.456, "log_mean_phonon_meV": 17.9, "squared_plasma_energy_eV2": 35.6}}, "RPBE": {"resistivity_uohm_cm": {"295 K": 16.2, "373 K": 20.6, "673 K": 37.1}, "at_295_K": {"mean_free_path_nm": 4.69, "current_weighted_mean_free_path_nm": 5.97}, "on_the_0_K_Fermi_surface": {"electron_phonon_coupling": 0.448, "transport_coupling": 0.488, "log_mean_phonon_meV": 16.2, "squared_plasma_energy_eV2": 31.4}}, "r²SCAN with spin–orbit coupling": {"resistivity_uohm_cm": {"295 K": 15.3, "373 K": 19.4, "673 K": 34.3}, "at_295_K": {"mean_free_path_nm": 4.96, "current_weighted_mean_free_path_nm": 6.33}, "on_the_0_K_Fermi_surface": {"electron_phonon_coupling": 0.454, "transport_coupling": 0.484, "log_mean_phonon_meV": 17.5, "squared_plasma_energy_eV2": 32.9}}}, "mean_resistivity_at_295_K": {"range_across_methods_as_percent_of_their_mean": 16.0, "over_copper's_in_the_same_functional": {"r²SCAN": 8.49, "PBEsol": 8.5, "RPBE": 8.66, "r²SCAN with spin–orbit coupling": 9.21}}, "convergence_in_r²SCAN_at_295_K": {"meshes": {"electrons": [16, 16, 16], "phonons": [4, 4, 4], "scattering": [16, 16, 16]}, "compared_with": "only a scattering mesh of half the divisions", "largest_change_of_the_resistivity_along_an_axis_percent": -0.5}, "run_times": ["r²SCAN relaxation of the crystal, with a search for lower electronic states, in the DFT code (4 atoms): 21 s on 32 vCPUs (AMD EPYC).", "PBEsol relaxation of the crystal, with a search for lower electronic states, in the DFT code (4 atoms): 44 s on 32 vCPUs (Intel Xeon).", "RPBE relaxation of the crystal, with a search for lower electronic states, in the DFT code (4 atoms): 32 s on 32 vCPUs (Intel Xeon).", "r²SCAN phonons and phonon-limited resistivity, in the DFT code, 2 runs (4 atoms): 362 to 422 s each on 32 vCPUs (AMD EPYC).", "PBEsol phonons and phonon-limited resistivity, in the DFT code, 2 runs (4 atoms): 335 to 507 s each on 32 vCPUs (AMD EPYC 9755, Intel Xeon).", "RPBE phonons and phonon-limited resistivity, in the DFT code, 2 runs (4 atoms): 215 to 305 s each on 32 vCPUs (AMD EPYC, Intel Xeon).", "r²SCAN with spin–orbit coupling phonons and phonon-limited resistivity, in the DFT code, 2 runs (4 atoms): 916 to 1,169 s each on 32 vCPUs (AMD EPYC)."]}